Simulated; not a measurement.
{"formula": "CuMoO3F2", "space_group": "P2_1/m", "property": "altermagnetism and spin splitting", "method": {"name": "r²SCAN+U (U = 3 eV on Cu and 2.7 eV on Mo)", "program": "dft", "known_error": "Its classing of a given order agreed with a second analysis for all 137 antiferromagnets in our tests, so it is as sure as the calculated order and structure."}, "notes": ["The remaining notes are on the crystal's structure and ground state.", "In our tests on ten oxides and oxychlorides of divalent Cu, the gap in r²SCAN with a U missed measured ones by 0.4 eV on average, and was from 1.0 too narrow to 0.4 too wide.", "r²SCAN+U can choose the wrong magnetic order, or give one to a crystal that really has none."], "structure": {"cell": {"a": 3.651, "b": 9.64, "c": 5.239, "beta": 105.89}, "sites": [["Cu", "2a", 0, 0, 0], ["Mo", "2e", 0.2177, 0.25, 0.5303], ["O", "2e", 0.7489, 0.25, 0.6228], ["O", "4f", 0.1275, 0.1108, 0.313], ["F", "4f", 0.3447, 0.1085, 0.8594]], "relaxed_in": "r²SCAN+U (U = 3 eV on Cu and 2.7 eV on Mo)", "starting_structure": "a calculated one from the Open Quantum Materials Database"}, "values": {"is_altermagnet": false, "largest_spin_moment_within_a_sphere_μB": 0.78, "best_other_order_less_best_altermagnet_meV_per_magnetic_atom": -1.1}, "ground_state": {"method": "r²SCAN+U", "program": "dft", "energy_above_hull_meV_per_atom": 0, "magnetic_order": "antiferromagnetic"}, "notes_on_the_results": {"notes": ["In the calculated order, spins are parallel out to 4.82 Å, and opposed in all of the Cu–Cu pairs at 5.24 Å and in all at 5.50 Å. The real crystal's pattern can be another.", "It isn't an altermagnet, since a translation takes one spin's atoms to the other's, which makes the two spins' bands the same at every k-point. Of the orders that were searched, the best altermagnet lies 1.1 meV per Cu higher. That compares the best order of each sort on the structure and k-points of the search's rougher runs, and so leaves out what each gains by relaxing."]}}